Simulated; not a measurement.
{"formula": "CuGa2AsSe2", "space_group": "Cmc2_1", "property": "effective masses", "method": {"name": "r²SCAN without spin–orbit coupling or phonons, as the bare bands' conductivity masses, averaged over each edge's carriers at 300 K", "program": "The DFT code and BoltzTraP2 26.3.1"}, "notes": ["A carrier's mass is the harmonic mean over directions.", "The distance to the next band is the least at one k-point, among the states within 0.1 eV of the edge.", "Coordinates of k are in the reciprocal axes of the conventional cell.", "The remaining notes are on the crystal's structure and ground state.", "r²SCAN puts Cu's and Ag's filled d levels too high, so such a compound's gap is typically 0.6 to 1.1 eV too narrow, and can close."], "caution": "Some of these results are doubtful; see the notes after them.", "structure": {"cell": {"a": 11.905, "b": 6.869, "c": 6.599}, "sites": [["Cu", "4a", 0, 0.1682, 0], ["Ga", "8b", 0.1553, 0.3238, 0.4846], ["As", "4a", 0, 0.1472, 0.3544], ["Se", "8b", 0.1669, 0.3335, 0.8659]], "relaxed_in": "r²SCAN", "starting_structure": "a calculated one from the Alexandria database"}, "values": {"electron_mass_mₑ": 0.081, "electron_masses_by_direction_mₑ": {"along c": 0.053, "along b": 0.088, "along a": 0.14}, "electron_density_of_states_mass_mₑ": 0.081, "effective_density_of_conduction_states_at_300_K_per_cm3": 5.8e+17, "conduction_bottom_at": "Γ", "distance_to_the_next_conduction_band_eV": 0.49, "hole_mass_mₑ": 0.85, "hole_masses_by_direction_mₑ": {"along c": 0.4, "along b": 1.1, "along a": 13}, "hole_density_of_states_mass_mₑ": 2.4, "effective_density_of_valence_states_at_300_K_per_cm3": 9.4e+19, "valence_top_at": "zone-boundary point k = (1, 0, 0)", "distance_to_the_next_valence_band_eV": 0.02}, "ground_state": {"method": "r²SCAN", "program": "dft", "energy_above_hull_meV_per_atom": 99, "magnetic_order": "none"}, "notes_on_the_results": {"notes": ["The gap of these bands, 0.38 eV, is well under HSE06's with spin–orbit coupling, 0.86, so a light band's mass is probably too light."], "on_the_method": {"known_error": "These bands' gap is far from HSE06's, which our tests don't cover, and a light band's mass can then be off by a factor of two or more."}}, "run_times": {"this_property": ["r²SCAN single point with band energies, 2 runs (12 atoms, 96 k-points): 24 s (bands at 1 k-point) and 43 s (bands at 42 k-points) on 4 vCPUs (AMD EPYC).", "r²SCAN single point with band energies, 5 runs (12 atoms, 96 k-points): from 26 s (bands at 249 k-points) to 36 s (bands at 320 k-points) on 16 vCPUs (AMD EPYC), summing to 2.5 min.", "BoltzTraP2, band interpolation and Boltzmann transport (12 atoms, 4 bands, 709 irreducible k-points): 19 s on 4 vCPUs (AMD EPYC).", "Together these used 46 vCPU-minutes."]}}